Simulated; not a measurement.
{"formula": "Ag2In2Te3Se", "space_group": "C2", "property": "spin–orbit splittings at the band edges", "method": {"name": "r²SCAN with spin–orbit coupling", "program": "dft", "known_error": "In our tests on 11 semiconductors with no atom heavier than tellurium, r²SCAN's split-off energies were typically 5% under the measured ones (in Carrier and Wei, arXiv:cond-mat/0403409), while its gaps are usually too narrow, and its spin splittings have had only one test against measurement (Sakano et al., arXiv:1205.3005)."}, "notes": ["The bands, and so the gap, were made self-consistent with spin–orbit coupling, with no atom moved.", "Coordinates of k are in the reciprocal axes of the conventional cell.", "The remaining notes are on the crystal's structure and ground state.", "The ground state's two gaps alone don't show whether spin–orbit coupling has inverted the bands.", "r²SCAN+rVV10 puts Cu's and Ag's filled d levels too high, so such a compound's gap is typically 0.6 to 1.1 eV too narrow, and can close.", "With spin–orbit coupling a gap in r²SCAN+rVV10 is usually too narrow, unless the bands are inverted, so it needn't be nearer the real one than the gap without."], "caution": "Some of these results are doubtful; see the notes after them.", "values": {"r²SCAN_gap_without_the_coupling_eV": 0.53, "r²SCAN_gap_with_the_coupling_eV": 0.38, "valence_top_at": "near k = (0.01, 0, 0)", "conduction_bottom_at": "near k = (0.01, 0, 0)", "valence_split_off_energy_eV": 0.54, "valence_spin_splitting_meV": 6, "valence_spin_splitting_coefficient_α_eV_Å": 0.52, "conduction_spin_splitting_meV": 7, "conduction_spin_splitting_coefficient_α_eV_Å": 0.69}, "structure": {"cell": {"a": 13.973, "b": 6.412, "c": 6.362, "beta": 116.46}, "sites": [["Ag", "4c", 0.1181, 0, 0.8545], ["In", "4c", 0.1224, 0.4795, 0.381], ["Te", "2a", 0, 0.7389, 0], ["Te", "4c", 0.2502, 0.7359, 0.7578], ["Se", "2b", 0, 0.2462, 0.5]], "relaxed_in": "r²SCAN+rVV10", "starting_structure": "a calculated one from the Open Quantum Materials Database"}, "ground_state": {"method": "r²SCAN+rVV10", "program": "dft", "energy_above_hull_meV_per_atom": 6, "magnetic_order": "none"}, "notes_on_the_results": {"notes": ["r²SCAN's gap with the coupling, 0.38 eV, is well under HSE06's with spin–orbit coupling, 0.76, which can make the spin splittings many times too large.", "Without the coupling, the valence edge at Γ has three levels within 136 meV. With it, the second pair of levels there lies 78 meV lower than the first, and the third 587 meV lower. That fits one threefold level which the crystal field has split, with a split-off energy of 540 meV, though the levels' orbitals weren't examined.", "Without the coupling, the conduction edge isn't a threefold level that lies clear of the other bands, so it gets no split-off energy.", "Spins at the valence edge: the band's two branches lie 5.9 meV apart. The edge lies 0.007 Å⁻¹ from Γ, where time reversal makes them meet, and 1.5 meV higher than the band there. Near Γ they part by 2αk, with a linear coefficient α of 0.52 eV Å roughly along [2 0 3] and 0.24 across it. The spins mix Rashba's pattern with a radial one. Their component along any one axis makes up at most 63% of their squared length, with each direction of k weighted by its splitting squared. By the same measure, Rashba's pattern makes up 60%.", "Spins at the conduction edge: the band's two branches lie 7.2 meV apart. The edge lies 0.005 Å⁻¹ from Γ, where time reversal makes them meet, and 1.5 meV lower than the band there. Near Γ they part by 2αk, with a linear coefficient α of 0.69 eV Å roughly along [1 0 1], 0.36 roughly along [0 0 1], and next to nothing at right angles to both. The spins circle round the point at right angles to k, in Rashba's pattern. Their component along any one axis makes up at most 79% of their squared length, with each direction of k weighted by its splitting squared. By the same measure, Rashba's pattern makes up 91%."]}, "run_times": {"this_property": ["r²SCAN single point, 2 runs (8 atoms): 12 s (36 k-points) and 19 s (147 k-points) on 4 vCPUs (AMD EPYC).", "r²SCAN single point with band energies (8 atoms, 96 k-points, bands at 141 k-points): 12 s on 16 vCPUs (AMD EPYC).", "r²SCAN single point with band energies (8 atoms, 96 k-points, bands at 5 k-points): 18 s on 4 vCPUs (AMD EPYC).", "r²SCAN+SOC single point with band energies (8 atoms, 60 k-points, with a search for the band edges over many further k-points): 49 s on 16 vCPUs (AMD EPYC).", "Together these used 20 vCPU-minutes."]}}